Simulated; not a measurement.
{"film": "amorphous In–Ga oxide (In:Ga = 3:1)", "defect": "one added H", "method": "Plane-wave PAW DFT in VASP 6.6.1, with the potentials In_d, Ga_d_GW, Zn, O and H, at 450 eV, in a periodic amorphous cell of about 72 metal atoms, made self-consistent at the one k-point (¼, ¼, ¼). Each run begins with a rough one in PBEsol, which in a charged cell gives a BRMIX warning, as it starts from neutral atoms. Every run is a single point at a structure that r²SCAN relaxed in our DFT code, in a cell that a learned potential had quenched. A defect's structure is a minimum from a search about one site. It needn't be the lowest there, nor its charge the stable one. The cell has one defect for about 100 O, and a uniform background cancels any charge. Its O are matched to the perfect film's by the least movement, which also names any vacant site, and a distance from the defect is from the nearest of that site and its H. r²SCAN and LAK are meta-GGAs, and HSE06 is a screened hybrid. A quadrupole coupling, as NMR sees it, is C_Q = eQV_zz/h, where V_zz is the largest principal value in size of the electric field gradient at the nucleus, with the atoms at rest and no spin. η is that tensor's asymmetry, from 0 to 1, and near 1 the sign of C_Q means little. Q is 2.85783 for ²H, −25.58 for ¹⁷O, 772 for ¹¹⁵In, 107 for ⁷¹Ga and 122 for ⁶⁷Zn, in mb (Pyykkö, Mol. Phys. 116, 1328, 2018), the last good to 8%. The cores are frozen, so their polarisation is left out. The atoms described are any H, any hydroxyl's O, the nearest metal to any H on metal and, where electrons are trapped, the nearby metal or pair of metals whose spheres gain most s electrons in r²SCAN. Beside an H, those must also match the metals that hold the electrons in our DFT code. If that leaves no O or no metal, the most changed one is added, which is that within 4 Å whose 1s level the defect moves most, up or down. In, Ga and Zn count as bonded to O within 2.65, 2.35 and 2.5 Å, and to H within 2.45, 2.2 and 2.25, and H to O within 1.3.", "film's_making": "The film is modelled by 8 cubic, periodic and stoichiometric cells of 180 atoms, with no surface and no hydrogen of their own. A learned potential cooled each from a melt, at 10 K/ps from 1,900 to 700 K, at no pressure. r²SCAN relaxed the cells to zero pressure, though a cube keeps a shear stress of about 1 GPa, and aged them: it put a vacancy (neutral, and +2) or a proton at each O, or a hydride beside each metal atom, relaxed, undid that and relaxed again, and kept any form that was over 0.04 eV lower with no O–O or metal–metal bond. A wider search can still find lower ones. A sputtered or ALD film isn't made so, and its structure may differ.", "known_errors": "Against PySCF's r²SCAN with all electrons in 11 small molecules, the gradients at In, Ga and Zn were on average 10 to 12% too small with the usual potentials, and 2 to 4% with semicore ones, which free the next s and p shells. With either they were about 4% too small at O, and 3% too large at H. In four cells of amorphous InGaZnO₄, semicore potentials raised In's by 10%, Ga's by 9% and Zn's by 4%. No value here is corrected for that. In five defects' cells with the usual potentials, a cutoff of 600 eV or four k-points moved an element's in r²SCAN by under 1% on average. No larger cell was tried, and no second code has repeated a film.", "lab_check": "Against seven measured couplings of Zn, Ga and O in crystalline oxides and hydroxides, r²SCAN's median miss was 20%, which misses our bar of 15%, LAK's 20% and HSE06's 18%. r²SCAN's were 20 to 26% too small at three Ga, 43% at the one Zn, and up to 17% too large at three O. With semicore potentials, which we tried afterwards, its median miss was 18%. We found none at In or H, or in a film.", "series": "Quadrupole couplings: added H atoms in amorphous In–Ga oxide (In:Ga = 3:1)", "cell": {"name": "cell 4, site 170", "atoms_with_no_defect": "In54 Ga18 O108", "side_Å": 13.26, "film's_density_g/cm³": 6.51}, "charge": "−1", "hydrogen_is": "a hydroxyl", "atoms_within_4_Å_of_the_defect_or_described_below,_by_their_numbers_in_this_cell,_xyz_in_Å": "H 180: 0.00 0.00 0.00; O 160: 0.82 -0.54 0.12; O 76: -1.25 1.04 -0.41; O 170: -1.43 -1.55 1.17; In 42: 1.82 0.24 1.96; In 12: -0.02 -2.69 0.07; In 27: -0.66 0.68 -2.53; In 3: 2.62 0.16 -0.90; In 38: -0.78 2.53 1.14; In 20: -2.85 -0.10 0.65; O 116: 1.28 1.38 -2.26; O 166: 2.40 1.80 0.42; O 77: 0.46 1.61 2.78; O 113: -1.03 -1.39 -3.12; O 93: -2.32 1.51 2.24; O 81: 3.37 -0.87 0.89; O 98: 1.40 -1.51 3.09; O 165: 2.58 -1.18 -2.59; In 43: 1.15 3.36 -1.55; In 5: 0.95 -2.76 -2.56; O 123: -2.65 1.03 -2.77", "about_this_form": ["In r²SCAN this form's highest filled level lies over the conduction edge or within 0.3 eV of it, so in a larger cell the band may take its electrons.", "Its H is bonded as at charge +1, and metals nearby trap the two further electrons. Except in Ga-rich films with no In, such forms nearly always lie over their site's form at +1 in HSE06, even with the Fermi level at the conduction edge."], "nuclei": [{"nucleus": "²H of atom 180", "is": "a hydroxyl's H", "neighbours_(and_how_many_O_each_metal_has)": "nearest O at 0.994 and 1.68 Å; its O has In at 2.18 Å (6 O), In at 2.23 Å (6 O), In at 2.30 Å (5 O)", "C_Q_MHz": {"r²SCAN": 0.204, "LAK": 0.202, "HSE06": 0.205}, "η": {"r²SCAN": 0.04, "LAK": 0.04, "HSE06": 0.04}}, {"nucleus": "¹⁷O of atom 160", "is": "a hydroxyl's O", "neighbours_(and_how_many_O_each_metal_has)": "In at 2.18 Å (6 O), In at 2.23 Å (6 O), In at 2.30 Å (5 O); H at 0.994 Å", "from_the_defect_Å": 0.99, "in_the_perfect_film": "In at 2.11 Å (5 O), In at 2.17 Å (5 O), In at 2.19 Å (6 O), In at 2.28 Å (6 O)", "moved_from_there_Å": 1.26, "in_the_perfect_film_in_r²SCAN": {"C_Q_MHz": -1.93, "η": 0.87}, "C_Q_MHz": {"r²SCAN": -4.13, "LAK": -4.5, "HSE06": -4.17}, "η": {"r²SCAN": 0.36, "LAK": 0.28, "HSE06": 0.32}}, {"nucleus": "¹¹⁵In of atom 5", "is": "a metal with a share of the trapped electrons", "neighbours": "O at 2.06, 2.16, 2.27 and 2.47 Å; nearest metal In at 2.80 Å", "from_the_defect_Å": 3.88, "in_the_perfect_film": "O at 2.08, 2.16, 2.28, 2.29, 2.30 and 2.34 Å; nearest metal In at 3.08 Å", "moved_from_there_Å": 0.1, "s_electrons_gained_in_r²SCAN": 0.2, "in_the_perfect_film_in_r²SCAN": {"C_Q_MHz": 157, "η": 0.72}, "C_Q_MHz": {"r²SCAN": -358, "LAK": -375, "HSE06": -389}, "η": {"r²SCAN": 0.83, "LAK": 0.78, "HSE06": 0.8}}, {"nucleus": "¹¹⁵In of atom 12", "is": "a metal with a share of the trapped electrons", "neighbours": "O at 2.10, 2.12, 2.21, 2.30 and 2.40 Å; nearest metal In at 2.80 Å", "from_the_defect_Å": 2.69, "in_the_perfect_film": "O at 2.06, 2.06, 2.11, 2.14 and 2.33 Å; nearest metal In at 3.08 Å", "moved_from_there_Å": 0.33, "s_electrons_gained_in_r²SCAN": 0.06, "in_the_perfect_film_in_r²SCAN": {"C_Q_MHz": 404, "η": 0.06}, "C_Q_MHz": {"r²SCAN": 237, "LAK": 241, "HSE06": 249}, "η": {"r²SCAN": 0.87, "LAK": 0.93, "HSE06": 0.93}}], "other_atoms_within_4_Å": {"columns": "the atom (and its neighbours), its distance from the defect in Å, C_Q in MHz in the perfect film in r²SCAN, the same here in r²SCAN, LAK and HSE06, and η here in r²SCAN", "rows": ["O 76 (In4) 1.68 3.04 2.75 2.65 2.87 0.63", "O 170 (In3) 2.41 4.43 4.80 4.36 5.09 0.21", "In 42 (6 O, was 5 O) 2.69 182 102 101 111 0.82", "In 27 (5 O) 2.70 189 -334 -330 -348 0.84", "In 3 (6 O) 2.77 166 -180 -179 -193 0.94", "In 38 (6 O) 2.88 174 155 153 165 0.85", "In 20 (6 O) 2.93 201 -204 -203 -215 0.76", "O 116 (In4) 2.94 3.40 3.01 2.82 3.16 0.33", "O 166 (In3) 3.03 -3.49 -2.45 -2.25 -2.67 0.81", "O 77 (In3Ga) 3.24 2.32 2.17 2.02 2.32 0.81", "O 113 (In3Ga) 3.56 2.88 3.02 3.09 3.41 0.37", "O 93 (In4) 3.56 -1.89 -1.44 -1.29 -1.58 0.48", "O 81 (In4) 3.59 4.56 4.57 4.24 4.83 0.28", "O 98 (In3) 3.71 3.85 4.81 4.39 5.13 0.53", "O 165 (In3Ga) 3.84 -2.29 -2.23 -2.20 -2.24 0.08", "In 43 (5 O) 3.87 -131 -141 -142 -149 0.55", "O 123 (In2Ga) 3.97 5.77 5.83 5.45 6.05 0.17"]}, "run_times": ["r²SCAN ground state, with core levels and field gradients, in VASP, 2 runs (180 to 181 atoms): 552 to 812 s each on 16 vCPUs (AMD EPYC, Intel Xeon).", "LAK ground state, with core levels and field gradients, in VASP (181 atoms): 886 s on 16 vCPUs (AMD EPYC).", "HSE06 ground state, with core levels and field gradients, in VASP (181 atoms): 2,454 s on 16 vCPUs (AMD EPYC)."]}